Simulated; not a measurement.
{"formula": "Mn2Cm3Sb3O14", "space_group": "R-3m", "property": "orbital make-up of the electronic states", "method": {"name": "r²SCAN+U (U = 1.7 eV on Mn), with Löwdin's projections of the states", "program": "our DFT code", "known_error": "In our tests on eleven compounds of Cr to Ni, VASP's U, which acts on other orbitals than our DFT code's, gave the d states 1 to 9 points more of the valence edge, in one made the lowest empty state another band's, and moved the d states' centre up by up to 0.4 eV and the anion's p down by up to 0.6 in the five where those were compared, while another choice of orbitals often changes a share by 10 to 60% of itself."}, "notes": ["Our DFT code projects the states on free atoms' orbitals, made orthogonal by Löwdin's method, and our own script averages over energy, so counts and shares are approximate.", "A shell's centre is the mean energy of the middle 80% of its filled states, over all its element's atoms, and its marks are the means around their 10% and 90% points. Its count includes its share of the bonds, so a formally empty shell has one too.", "What a shell has below the lowest energy that is counted, as in the 2s bands of N, O and F, is left out, so its count can be short.", "Energies are from the valence-band top, and states are counted down to −12 eV, or −17 for Sb 5s. A shell may have gaps between its marks, so its centre is a mean and needn't be a level. Weight in a distant band can pull a mark far out, and the centre too.", "The U lowers the filled states of the shell that it acts on and raises the empty ones, so these figures depend on its size.", "In reality the 5f states of Cm are much changed by spin–orbit coupling and by correlation, which are left out, so their figures are only a rough guide.", "The shares of the highest filled and the lowest empty state are means over any states that are degenerate with them. Those within 0.3 eV can differ, since a flatter band nearby can outweigh that state.", "The d shell of Cm is wide enough to take in part of the neighbours' states, so its weight in the filled states can be too high.", "These states are calculated without spin–orbit coupling, which would split Sb 5p.", "The remaining notes are on the crystal's structure and ground state.", "Nearly all the compounds of Cm from which the hull is built are copies of like elements' compounds, so a missing competing phase is likelier than usual.", "In our tests on oxides, the gap in r²SCAN with a U missed measured ones by 0.5 eV on average, and was about as often too wide as too narrow.", "r²SCAN+U can choose the wrong magnetic order, or give one to a crystal that really has none."], "caution": "Some of these results are doubtful; see the notes after them.", "structure": {"cell": {"a": 7.487, "c": 17.613}, "sites": [["Mn", "3a", 0, 0, 0], ["Mn", "3b", 0, 0, 0.5], ["Cm", "9d", 0.5, 0, 0.5], ["Sb", "9e", 0.5, 0, 0], ["O", "6c", 0, 0, 0.115], ["O", "18h", 0.1325, 0.8675, 0.6859], ["O", "18h", 0.149, 0.851, 0.4429]], "relaxed_in": "r²SCAN+U (U = 1.7 eV on Mn)", "starting_structure": "a guess, made by putting other elements into another crystal's structure, with its cell estimated from like compounds, by learned potentials and a fit to DFT's volumes"}, "values": {"filled_shells": {"Mn 3d": {"electrons_per_atom": 5.1, "centre_eV": -2.79, "lower_mark_eV": -4.9, "upper_mark_eV": -0.5}, "Cm 6d": {"electrons_per_atom": 1.1, "centre_eV": -4.22, "lower_mark_eV": -6.1, "upper_mark_eV": -2.4}, "Cm 5f": {"electrons_per_atom": 7.1, "centre_eV": -1.8, "lower_mark_eV": -3.2, "upper_mark_eV": -1.1}, "Sb 5s": {"electrons_per_atom": 0.7, "centre_eV": -9.56, "lower_mark_eV": -10.6, "upper_mark_eV": -6.3}, "Sb 5p": {"electrons_per_atom": 1.1, "centre_eV": -6.29, "lower_mark_eV": -8.3, "upper_mark_eV": -4.2}, "O 2p": {"electrons_per_atom": 5.0, "centre_eV": -3.95, "lower_mark_eV": -6.8, "upper_mark_eV": -2.2}}, "shares_within_0.3_eV_of_the_valence_band_top_percent": {"Mn 3d": 52, "O 2p": 38, "Cm 5f": 3, "Cm 6d": 1, "Sb 5p": 1, "the rest": 4}, "shares_within_0.3_eV_of_the_conduction_band_bottom_percent": {"Sb 5s": 31, "O 2p": 24, "Mn 3d": 2, "Cm 6d": 2, "the rest": 40}, "shares_of_the_highest_filled_state_percent": {"Mn 3d": 50, "O 2p": 42, "Cm 5f": 4, "Cm 6d": 1, "the rest": 4}, "shares_of_the_lowest_empty_state_percent": {"Sb 5s": 30, "O 2p": 20, "Cm 6d": 2, "Mn 3d": 2, "the rest": 46}, "other_spins_edge_below_the_valence_band_top_eV": 0.59, "other_spins_edge_above_the_conduction_band_bottom_eV": 0.14, "top_and_bottom_have_opposite_spins": false}, "ground_state": {"method": "r²SCAN+U", "program": "our DFT code", "energy_above_hull_meV_per_atom": 0, "magnetic_order": "ferrimagnetic", "kind_of_order_is_decided_in_this_method": false}, "notes_on_the_results": {"notes": ["The rest of the states lies in shells that aren't named, such as most elements' outer s, or in no orbital, as between the atoms. At the conduction-band bottom it is so large that the named shells are a poor description. Most metals' empty p shells aren't projected on, so their neighbours' counts and shares take in part of that weight.", "The remaining notes are on the crystal's structure and ground state.", "The magnetic order is undecided, since the lowest states are too close to rank with confidence."]}, "run_times": {"this_property": ["Our DFT code, r²SCAN+U single point with density of states (22 atoms, 4×4×4 k-mesh, 9×9×9 k-mesh for the density of states, spin-polarised): 72 s on 16 vCPUs (AMD EPYC)."]}}